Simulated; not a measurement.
{"formula": "Sc4Ir3In", "space_group": "P4/mmm", "property": "Mössbauer parameters", "of": {"nucleus": "193Ir"}, "method": {"name": "r²SCAN", "program": "our DFT code", "known_error": "In our tests its isomer shifts missed 7 measured ones by 0.12 mm/s on average, of a range of 2.5, but none was in an alloy."}, "notes": ["The parameters are for atoms at rest. They are calculated with harder PAW data than usual. Velocities are for the γ ray of 73 keV. The splitting has the sign of eQVzz, for the ground level's tabulated quadrupole moment Q of +751 mb (Stone, IAEA, INDC(NDS)-0833, 2021). A site's number counts its element's sites in the structure's order.", "The hyperfine field rests on the calculated magnetic order, leaves out its orbital and dipolar parts, which can be as large, and isn't given as a value. It has hardly been tested at this nucleus, and may be several times off.", "The isomer shift is against Ir metal, from the density at the nucleus by a straight line that is fitted to the measured shifts of 7 sites. So few sites make the known error itself unsure, and five of them are complex ions, which we calculated in salts of our own choice. We have compared this nucleus's splitting with measurement in only one oxide, where they agreed.", "Spin–orbit coupling is left out, which can move the gradients at and beside Ir and In. In our tests it moved some heavy elements' by next to nothing, and Bi's in Bi₂Se₃ by over half.", "In our repeats, our DFT code's and VASP's largest splittings of this nucleus differed by over a quarter in 8 of 34 crystals."], "caution": "Some of these results are doubtful; see the notes after them.", "values": {"sites": {"Ir1": {"isomer_shift_mm_per_s": 1.1, "contact_hyperfine_field_T": null}, "Ir2": {"isomer_shift_mm_per_s": 1.12, "contact_hyperfine_field_T": null}, "Ir3": {"isomer_shift_mm_per_s": 1.4, "contact_hyperfine_field_T": null}}, "mean_isomer_shift_mm_per_s": 1.21}, "structure": {"cell": {"a": 4.579, "c": 6.793}, "sites": [["Sc", "4i", 0, 0.5, 0.2362], ["Ir", "1a", 0, 0, 0], ["Ir", "1b", 0, 0, 0.5], ["Ir", "1c", 0.5, 0.5, 0], ["In", "1d", 0.5, 0.5, 0.5]], "relaxed_in": "r²SCAN", "starting_structure": "a calculated one from the Alexandria database"}, "ground_state": {"method": "r²SCAN", "program": "our DFT code", "energy_above_hull_meV_per_atom": 78, "magnetic_order": "ferromagnetic", "kind_of_order_is_decided_in_this_method": false}, "notes_on_the_results": {"notes": ["The run for the nuclei lost most of the crystal's weak moments, so its values aren't those of the magnetic state.", "At Ir1, a coarser mesh of k-points changes the quadrupole splitting by 0.05 mm/s.", "At Ir1 the calculation gives a contact hyperfine field of zero.", "At Ir2 the calculation gives a contact hyperfine field of zero.", "At Ir3, a coarser mesh of k-points changes the quadrupole splitting by 0.04 mm/s.", "At Ir3 the calculation gives a contact hyperfine field of zero.", "By Löwdin's projections, Ir1's d orbitals hold 8.13 electrons, and dxy + dx²−y² − (dxz + dyz)/2 − dz² is −0.07, with z along the axis of Vzz; Ir2's d orbitals hold 8.12 electrons, and dxy + dx²−y² − (dxz + dyz)/2 − dz² is −0.02, with z along the axis of Vzz; Ir3's d orbitals hold 8.07 electrons, and dxy + dx²−y² − (dxz + dyz)/2 − dz² is −0.02, with z along the axis of Vzz. These counts move charge from anions to cations, so they compare only between sites with like neighbours, and to about 0.03 electron. A positive imbalance makes Vzz more positive, but uneven p orbitals, which aren't counted, often outweigh it.", "The remaining notes are on the crystal's structure and ground state.", "The magnetic order is undecided, since the lowest states are too close to rank with confidence. DFT often gives a metal weak moments that the real one lacks, so this one's may not be real."]}, "run_times": {"this_property": ["Our DFT code, r²SCAN single point with electric field gradients, 2 runs (8 atoms, spin-polarised, 800 eV cutoff): 2.0 min (1,372 k-points) and 2.2 min (2,704 k-points) on 16 vCPUs (AMD EPYC).", "Our DFT code, r²SCAN single point (8 atoms, 648 k-points, spin-polarised): 89 s on 4 vCPUs (Intel Xeon).", "Together these used 72 vCPU-minutes."]}}